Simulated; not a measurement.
{"material": "amorphous Sn₆₃In₁₉Al₁₈ oxide", "family": "amorphous oxide semiconductors", "design": {"base": "Sn", "second": "Al", "second_percent": 18, "third": "In", "third_percent": 19, "fourth": null, "fourth_percent": 0}, "nominal_atomic_percent": {"Al": 6.39, "In": 6.75, "O": 64.48, "Sn": 22.38}, "method": "One cell of this glass, which learned potentials quenched from the melt and DFT then relaxed. One cell's values scatter about the glass's. Springs kept the hot anions from pairing. So fast a quench leaves more disorder than a real glass has, and the composition may really crystallise or unmix. VASP then calculated the cells in r²SCAN+rVV10 at one k-point, without spin. A cell counts as relaxed if no force is over 0.15 eV/Å. A learned potential proposes how the ions follow a strain or a field, and directions in which it slides are pinned. That can leave one cell's modulus a fifth too high. The moduli are Voigt's averages, an upper bound. Neighbours are counted within 1.32 times the cation's usual distance to its three nearest anions, and their means are over the cations. The mean bond length averages each kind of bond's median. The formation energy is from the elements' crystals and molecules, whose runs had their own cutoff and k-meshes, with no correction. The electrons' responses are plain r²SCAN's. The spectrum is of independent electrons on a finer mesh, with the empty bands raised by HSE06's shift. Tauc's line is fitted where α is 30,000 to 200,000 per cm, and no gap is given where it ends well below the cells' lowest transitions. The index is at 633 nm, from ε∞ in a finite field, with that spectrum's dispersion.", "check_against_measurements": {"summary": "Against measurements on dense films and bulk glasses of oxides and oxynitrides, this method's mean error, and its root-mean-square error in a change, were: density 1% low and 5% (45 cases); Young's modulus 18% low and 21% (29 cases); index 1% high and 3% (34 cases); dielectric constant κ 3% low and 37% (76 cases); Tauc gap 13% low and 23% (31 cases, and 1 with no value). Over amorphous materials of all sorts, they were 1% high and 2% for 50 bond lengths, and 1% high and 13% for 53 coordination numbers. No formation energy or thermal conductivity was compared.", "properties": {"density": {"bar": "met", "least_change_taken_as_resolved": "12%"}, "Young's modulus": {"bar": "missed, with an error in a change of 21% (23% among films), against a bar of 11% and 64% for predicting no change", "least_change_taken_as_resolved": "26%"}, "refractive index": {"bar": "missed, with an error in a change of 4.1% among films, against a bar of 3.5% and 19% for predicting no change", "least_change_taken_as_resolved": "7%"}, "dielectric constant κ": {"bar": "missed, with an error in a change of 37% (45% among films), against a bar of 15% and 90% for predicting no change", "least_change_taken_as_resolved": "57%"}, "mean bond length": {"bar": "missed, with an error in a change of 2.7% among films, against a bar of 2% and 22% for predicting no change", "least_change_taken_as_resolved": "4%"}, "mean coordination number": {"bar": "missed, with an error in a change of 13% (15% among films), against a bar of 10% and 69% for predicting no change", "least_change_taken_as_resolved": "17%"}}}, "atoms_in_the_cell": {"Al": 7, "In": 7, "O": 65, "Sn": 22}, "density_g_per_cm3": 6.135, "youngs_modulus_gpa": 138.18, "mean_coordination": 5.611, "mean_bond_length_angstrom": 2.04, "formation_energy_ev_per_atom": -2.008, "bulk_modulus_gpa": 114.103, "shear_modulus_gpa": 53.221, "failures": [], "structure_from_the_learned_potential": {"cubic_cell_side_angstrom": 10.816, "positions_angstrom": {"Al": [[2.966, 9.171, 2.119], [6.417, 2.301, 2.482], [7.811, 1.857, 0.077], [0.03, 1.744, 4.351], [4.186, 5.836, 9.392], [0.824, 7.077, 3.435], [4.195, 7.071, 6.39]], "In": [[2.45, 10.763, 9.715], [5.82, 10.551, 1.175], [9.064, 7.997, 0.684], [1.603, 7.525, 10.511], [5.215, 1.938, 8.843], [6.459, 4.961, 7.563], [0.05, 0.454, 1.208]], "O": [[2.774, 5.957, 6.131], [6.741, 9.555, 4.386], [10.424, 6.904, 2.089], [2.354, 7.577, 2.512], [3.6, 2.818, 4.404], [6.579, 0.77, 10.256], [1.406, 3.756, 6.431], [7.715, 6.023, 4.299], [3.789, 1.518, 10.199], [5.59, 4.57, 9.653], [2.479, 9.267, 0.395], [8.328, 4.306, 6.534], [6.665, 8.835, 7.006], [5.561, 7.025, 5.222], [3.809, 2.453, 7.237], [8.565, 9.248, 9.567], [9.118, 8.679, 4.492], [2.552, 10.483, 3.287], [8.789, 7.212, 6.752], [2.674, 6.883, 8.867], [1.671, 5.656, 0.612], [8.057, 0.357, 7.836], [0.444, 6.935, 7.449], [1.201, 8.494, 4.731], [9.494, 1.411, 10.793], [10.09, 1.841, 7.918], [5.276, 10.802, 7.966], [10.042, 0.66, 3.274], [6.996, 3.145, 1.04], [6.755, 1.215, 5.555], [0.423, 10.368, 9.971], [4.151, 0.508, 5.266], [10.401, 7.352, 10.034], [5.454, 5.991, 2.223], [9.407, 4.75, 0.09], [3.77, 5.38, 3.824], [7.343, 8.947, 1.75], [1.4, 5.318, 3.169], [2.32, 10.778, 7.596], [1.19, 0.942, 5.5], [3.007, 4.409, 9.191], [0.582, 3.288, 0.53], [9.563, 4.058, 2.952], [4.171, 6.63, 0.207], [10.554, 9.747, 6.952], [7.456, 6.602, 0.568], [9.599, 2.598, 5.245], [1.274, 2.696, 3.523], [10.789, 4.695, 8.586], [8.098, 3.052, 9.514], [6.327, 3.341, 3.851], [5.286, 4.501, 5.886], [3.37, 3.632, 1.559], [9.88, 9.558, 1.72], [4.961, 6.455, 7.884], [7.472, 0.862, 2.122], [10.606, 6.271, 4.836], [5.678, 9.022, 10.365], [4.699, 9.02, 2.074], [6.446, 2.808, 7.482], [4.911, 1.345, 2.27], [1.376, 2.199, 9.159], [1.996, 1.172, 1.099], [7.804, 5.851, 8.886], [3.862, 8.815, 6.074]], "Sn": [[8.298, 2.159, 6.811], [2.429, 10.095, 5.423], [5.807, 7.615, 1.069], [5.79, 5.31, 4.087], [2.301, 4.354, 4.704], [5.618, 10.235, 5.99], [2.488, 3.055, 10.67], [2.98, 1.723, 2.796], [9.617, 6.384, 8.477], [9.231, 4.721, 4.764], [10.191, 3.068, 9.669], [9.849, 10.566, 8.578], [7.425, 7.836, 5.336], [10.478, 8.063, 5.949], [6.778, 9.814, 8.87], [8.476, 10.099, 3.126], [10.747, 4.938, 1.609], [7.395, 4.749, 10.597], [1.759, 5.397, 7.798], [5.152, 2.491, 5.655], [3.286, 5.712, 1.9], [1.856, 1.89, 7.205]]}}, "structure_relaxed_by_dft": {"cubic_cell_side_angstrom": 10.792, "positions_angstrom": {"Al": [[2.953, 9.156, 2.126], [6.406, 2.303, 2.485], [7.811, 1.816, 0.142], [0.021, 1.741, 4.338], [4.171, 5.813, 9.37], [0.812, 7.066, 3.423], [4.183, 7.066, 6.39]], "In": [[2.484, 10.718, 9.671], [5.775, 10.539, 1.154], [9.038, 7.978, 0.671], [1.589, 7.529, 10.472], [5.233, 1.98, 8.855], [6.457, 4.97, 7.522], [0.083, 0.429, 1.208]], "O": [[2.775, 5.943, 6.121], [6.719, 9.548, 4.356], [10.381, 6.89, 2.083], [2.341, 7.561, 2.505], [3.593, 2.824, 4.407], [6.575, 0.764, 10.233], [1.389, 3.751, 6.418], [7.696, 6.015, 4.287], [3.808, 1.5, 10.191], [5.56, 4.529, 9.629], [2.496, 9.252, 0.397], [8.337, 4.314, 6.535], [6.654, 8.826, 6.989], [5.546, 7.009, 5.218], [3.799, 2.444, 7.233], [8.542, 9.222, 9.548], [9.096, 8.669, 4.482], [2.53, 10.464, 3.287], [8.751, 7.196, 6.741], [2.669, 6.865, 8.844], [1.661, 5.652, 0.6], [8.048, 0.366, 7.823], [0.442, 6.917, 7.432], [1.19, 8.479, 4.719], [9.496, 1.366, 10.75], [10.093, 1.843, 7.893], [5.256, 0.016, 7.949], [10.003, 0.659, 3.265], [6.972, 3.144, 1.042], [6.747, 1.208, 5.537], [0.456, 10.299, 9.946], [4.132, 0.514, 5.237], [10.37, 7.323, 10.005], [5.458, 5.991, 2.217], [9.376, 4.731, 0.087], [3.76, 5.378, 3.804], [7.317, 8.941, 1.738], [1.384, 5.305, 3.158], [2.308, 10.735, 7.564], [1.18, 0.949, 5.483], [2.988, 4.39, 9.178], [0.582, 3.274, 0.53], [9.527, 4.044, 2.934], [4.163, 6.608, 0.2], [10.518, 9.724, 6.947], [7.432, 6.583, 0.56], [9.562, 2.585, 5.228], [1.266, 2.692, 3.514], [10.759, 4.675, 8.571], [8.078, 3.015, 9.515], [6.331, 3.343, 3.85], [5.271, 4.494, 5.868], [3.373, 3.629, 1.555], [9.87, 9.526, 1.712], [4.957, 6.44, 7.873], [7.477, 0.889, 2.059], [10.588, 6.248, 4.834], [5.651, 8.996, 10.322], [4.686, 9.003, 2.073], [6.444, 2.815, 7.457], [4.906, 1.343, 2.283], [1.384, 2.163, 9.15], [2.011, 1.174, 1.1], [7.775, 5.828, 8.874], [3.853, 8.801, 6.06]], "Sn": [[8.289, 2.159, 6.802], [2.411, 10.075, 5.424], [5.791, 7.605, 1.053], [5.773, 5.303, 4.07], [2.292, 4.356, 4.694], [5.602, 10.226, 5.974], [2.489, 3.025, 10.654], [2.975, 1.722, 2.809], [9.588, 6.359, 8.453], [9.209, 4.711, 4.746], [10.165, 3.051, 9.656], [9.834, 10.549, 8.585], [7.401, 7.83, 5.318], [10.447, 8.043, 5.941], [6.759, 9.81, 8.845], [8.458, 10.077, 3.104], [10.718, 4.927, 1.595], [7.364, 4.725, 10.578], [1.75, 5.381, 7.78], [5.14, 2.484, 5.653], [3.271, 5.704, 1.886], [1.845, 1.885, 7.192]]}}, "run_times": ["melt and quench on the learned potential PET-MAD-S 1.6 (with VASP's single points, to correct its pressure), 6 runs (96 to 104 atoms): 2,575 to 3,859 s each on 16 vCPUs (AMD EPYC, Intel Xeon).", "r²SCAN+rVV10 relaxation in VASP, 6 runs (96 to 104 atoms): 345 to 1,135 s each on 16 vCPUs (AMD EPYC, Intel Xeon).", "r²SCAN response to a field in VASP, 4 runs (96 to 104 atoms): 941 to 3,086 s each on 16 vCPUs (AMD EPYC, Intel Xeon).", "r²SCAN+rVV10 force constants in VASP, 4 runs (96 to 104 atoms): 667 to 1,695 s each on 16 vCPUs (AMD EPYC, Intel Xeon).", "r²SCAN+rVV10 elastic constants in VASP, 6 runs (96 to 104 atoms): 961 to 1,553 s each on 16 vCPUs (AMD EPYC).", "HSE06 levels in VASP, 4 runs (96 to 104 atoms): 191 to 374 s each on 16 vCPUs (AMD EPYC).", "r²SCAN optical spectrum in VASP, 4 runs (96 to 104 atoms): 1,026 to 1,861 s each on 16 vCPUs (AMD EPYC, Intel Xeon)."]}